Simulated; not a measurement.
{"formula": "IrAl1.5Mg1.5", "space_group": "P6_3/mmc", "property": "random alloy", "of": {"alloy": "Ir(Al1-xMgx)3", "x": 0.5}, "method": {"name": "r²SCAN on a special quasirandom cell of 64 atoms, at 0 K and without the entropy of mixing", "program": "The DFT code, and icet 4.0 for the arrangement", "known_error": "We have no test on such alloys, and in our tests on eight alloys of two metals, the mixing energy missed the measured or fitted one by 17 meV per atom on average, and by 48 in Cu–Au."}, "notes": ["Neither end member was found to have moments, and the cell was calculated without spin.", "The distances are means over each shared site's 9 or 11 nearest atoms.", "Al is spread evenly over 2 kinds of site, though real atoms may prefer one.", "The formation energy is relative to fcc Ir, fcc Al and hcp Mg.", "Our list of phases has no other structure of this formula, so none was compared."], "values": {"mixing_energy_meV_per_atom": -45.2, "interaction_parameter_eV_per_shared_site": -0.241, "formation_energy_eV_per_atom": -0.583, "density_g_per_cm3": 6.67, "volume_Å3_per_atom": 16.76, "volume_above_vegards_law_percent": -0.2, "mean_nearest_neighbour_distances_Å": {"Ir–Al": 2.7, "Ir–Mg": 2.8, "Al–Al": 2.8, "Al–Mg": 2.87, "Mg–Mg": 2.91}}, "structure": {"cell": {"a": 4.378, "c": 8.075}, "sites": [["Ir", "2c", "1/3", "2/3", 0.25], [{"Al": 0.5, "Mg": 0.5}, "2b", 0, 0, 0.25], [{"Al": 0.5, "Mg": 0.5}, "4f", "1/3", "2/3", 0.578]], "relaxed_in": "r²SCAN", "starting_structure": "one between the relaxed IrAl3 and Mg3Ir, both begun in the structure of IrAl3, which is a calculated one from the Materials Project"}, "ground_state": {"method": "r²SCAN", "program": "dft", "energy_above_hull_meV_per_atom": 41}, "notes_on_the_results": {"notes": ["By a learned potential, Mg3Ir would distort in this structure and gain 4 meV per atom. Its energy and volume leave that out, while the alloy's cell was free to distort, so the mixing energy may be too low, and the departure from Vegard's law may be the distortion's.", "Among measured and predicted phases the hull is of Mg2IrAl (P6_3/mmc), Mg6Ir7Al16 (Fm-3m) and IrAl (Pm-3m), and lies 86 meV per atom below the end members in this structure, from which the mixing energy is taken.", "The mixing energy takes the end members on their usual meshes, and would be −44.3 meV per atom with them on the cell's own k-points. In our tests on small cells of metals, the k-points left errors of up to 4 meV per atom in the mixing energy.", "The structure is the supercell's average, in IrAl3's symmetry, and the atoms lie up to 0.33 Å from its sites. A learned potential took the relaxation's first steps, and DFT finished it."]}, "run_times": {"this_property": ["r²SCAN single point, 9 runs (8 atoms): from 4 s (320 k-points, light settings) to 10 s (726 k-points) on 4 vCPUs (AMD EPYC), summing to 58 s.", "r²SCAN single point, 3 runs: from 11 s (8 atoms, 768 k-points) to 2.3 min (64 atoms, 96 k-points) on 16 vCPUs (AMD EPYC), summing to 2.9 min.", "r²SCAN relaxation, 4 runs (8 atoms): from 7 s (144 k-points, 2 steps) to 10 s (144 k-points, 5 steps) on 4 vCPUs (AMD EPYC), summing to 34 s.", "r²SCAN relaxation, 2 runs: 7 s (8 atoms, 726 k-points, 4 steps) and 3.2 min (64 atoms, 48 k-points, 5 steps) on 16 vCPUs (AMD EPYC).", "r²SCAN single point with band energies, 2 runs (8 atoms, 405 k-points): 11 s (bands at 155 k-points) and 12 s (bands at 147 k-points) on 4 vCPUs (AMD EPYC).", "r²SCAN single point with density of states (8 atoms, 196 k-points, 1,568-point k-mesh for the density of states): 8 s on 4 vCPUs (AMD EPYC).", "r²SCAN+SOC single point with density of states (8 atoms, 196 k-points, 1,568-point k-mesh for the density of states): 10 s on 16 vCPUs (AMD EPYC).", "The learned potential PET-MAD, first guess at the structure, which DFT may not use (8 atoms): 15 s on 4 vCPUs (AMD EPYC).", "The learned potential PET-MAD, relaxations of the shaken end members, with the choice of their supercell (64 atoms): 80 s on 4 vCPUs (AMD EPYC).", "icet and the learned potential PET-MAD, search for a special quasirandom structure, and its relaxation to start DFT from (64 atoms): 53 s on 4 vCPUs (AMD EPYC).", "Together these used 2.0 vCPU-hours.", "Of these, the runs added for a random alloy's supercell (methods run: r²SCAN, a learned potential) used 1.9 vCPU-hours.", "A calculation may also rest on runs that weren't added for it.", "Its runs, timed or not, include those on its pure end members."]}}